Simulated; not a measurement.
{"formula": "TiMnCo4", "space_group": "F-43m", "property": "magnetic ground state among collinear orders", "method": {"name": "r²SCAN", "program": "dft", "known_error": "On metals of V to Ni other than oxides and halides in our tests, it told rightly whether a magnet has a net moment or is an antiferromagnet in 82 of 96, made strong magnets' net moments 14% too large on average, and gave moments to 13 of 22 that have no magnetic order. Its competing phases and elements may have used any of our builds. Put on one zero, their energies agreed within 0.13 meV per atom in nine of ten, but about one magnetic run in fifty ended in another state."}, "notes": ["The moments are spins alone, and a site's is that within a sphere whose radius is about 0.4 of its atom's shortest bond.", "Moments that are too large can reverse the polarisation's sign, as they do in iron.", "r²SCAN puts the magnetic metals Cr, Fe and Co too low in energy beside many of their compounds, so one that has been made can seem unstable, most of all where that element is among its competing phases.", "In our tests r²SCAN made most magnetic metals' net moments too large, a few by over half. A weak moment can be several times too large, and even a large one may not be real."], "caution": "Some of these results are doubtful; see the notes after them.", "structure": {"cell": {"a": 6.649}, "sites": [["Ti", "4a", 0, 0, 0], ["Mn", "4c", 0.25, 0.25, 0.25], ["Co", "16e", 0.6248, 0.6248, 0.6248]], "relaxed_in": "r²SCAN", "starting_structure": "a calculated one from the Alexandria database"}, "values": {"magnetic_order": "ferrimagnetic", "kind_of_order_is_decided_in_this_method": true, "net_moment_μB_per_formula_unit": 9.2, "magnetisation_T": 1.46, "site_moments_μB": {"Ti": -0.78, "Mn": 3.72, "Co": 1.75}, "spin_polarisation_at_fermi_level_percent": -58, "list_of_orders": [{"order": "parallel spins on Mn and Co with Ti opposed", "energy_meV_per_magnetic_atom": 0}, {"order": "spins opposed in 1/4 of the Co–Co pairs at 2.35 Å and 1/4 of the Co–Mn pairs at 2.76 Å", "energy_meV_per_magnetic_atom": 136}, {"order": "spins opposed in 1/3 of the Co–Co pairs at 2.35 Å and 1/3 of the Co–Mn pairs at 2.76 Å", "energy_meV_per_magnetic_atom": 153}, {"order": "Co opposed to Mn (spins opposed in none of the Co–Co pairs at 2.35 Å and all of the Co–Mn pairs at 2.76 Å)", "energy_meV_per_magnetic_atom": 211}]}, "ground_state": {"method": "r²SCAN", "program": "dft", "energy_above_hull_meV_per_atom": 37}, "notes_on_the_results": {"notes": ["By their coarse meshes of k-points, the list's energies can be several meV off.", "The polarisation is averaged over about 0.1 eV, and is negative since it favours the minority spin.", "This is the lowest state found from 11 collinear starts. The list's distances and energies, per Mn or Co atom, are from rougher runs with fewer k-points, on the structure relaxed from parallel spins. With the two compared states relaxed and with the full k-points, the best other state whose large spins aren't parallel lies 114 meV per Mn or Co atom higher. The list leaves out further states, from +172 up."]}}